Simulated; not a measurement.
{"formula": "CrZn4", "space_group": "I4/m", "property": "Bader charges", "method": {"name": "r²SCAN, with Bader's analysis of the density", "program": "our DFT code", "known_error": "In our tests on over 100 crystals, our DFT code's and VASP's mean charges of an element differed by 0.01 e in the median, and by about 0.3 e at most, in perchlorates, where our DFT code's match a calculation with all the electrons."}, "notes": ["A Bader charge is not an oxidation state: in a salt it's usually smaller, and in an alloy it also counts how the atoms share the space.", "Our own script averages the atoms' charges, and gives any maximum of the density on a bond between two like atoms of a non-metal or metalloid to those atoms.", "Electrons between the atoms, as in an electride, count as an atom's unless the density has a maximum there.", "The remaining notes are on the crystal's structure and ground state.", "r²SCAN puts the magnetic metals Cr, Fe and Co too low in energy beside many of their compounds, so one that has been made can seem unstable, most of all where that element is among its competing phases.", "r²SCAN can give a metal moments that are too large, or that the real one lacks, and can choose the wrong order."], "structure": {"cell": {"a": 6.009, "c": 3.977}, "sites": [["Cr", "2a", 0, 0, 0], ["Zn", "8h", 0.2016, 0.412, 0]], "relaxed_in": "r²SCAN", "starting_structure": "a calculated one from the Alexandria database"}, "values": {"mean_charges_e": {"Cr": 0.55, "Zn": -0.14}, "mean_basin_volumes_Å3": {"Cr": 13.0, "Zn": 14.7}}, "ground_state": {"method": "r²SCAN", "program": "our DFT code", "energy_above_hull_meV_per_atom": 96, "magnetic_order": "ferromagnetic"}, "run_times": {"this_property": ["Our DFT code, r²SCAN single point with Bader charges (5 atoms, 1,215 k-points, spin-polarised): 57 s on 4 vCPUs (Intel Xeon)."]}}